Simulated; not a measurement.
{"formula": "Co2Al2Si", "space_group": "P-3m1", "property": "electric field gradients and quadrupole couplings", "method": {"name": "r²SCAN", "program": "dft", "known_error": "In our tests on 74 crystals, 83 quadrupole couplings of various elements lay typically 10% from the measured ones, and within 25% four times in five, though small ones can be far off."}, "notes": ["The gradients are for atoms at rest. Vzz is the tensor's principal value of largest size. A coupling is the size of eQVzz/h, for the isotope's tabulated quadrupole moment Q (Stone, IAEA, INDC(NDS)-0833, 2021).", "The remaining notes are on the crystal's structure and ground state.", "r²SCAN puts the magnetic metals Cr, Fe and Co too low in energy beside many of their compounds, so one that has been made can seem unstable, most of all where that element is among its competing phases."], "caution": "Some of these results are doubtful; see the notes after them.", "structure": {"cell": {"a": 3.86, "c": 4.907}, "sites": [["Co", "2d", "1/3", "2/3", 0.1381], ["Al", "2d", "1/3", "2/3", 0.6444], ["Si", "1a", 0, 0, 0]], "relaxed_in": "r²SCAN", "starting_structure": "a calculated one from the Alexandria database"}, "values": {"sites": {"Co": {"Vzz_1e21_V_per_m2": -0.63, "asymmetry": 0.0, "isotope": "59Co", "quadrupole_coupling_size_MHz": 6.41, "highest_NQR_line_MHz": 1.37}, "Al": {"Vzz_1e21_V_per_m2": -2.23, "asymmetry": 0.0, "Vzz_axis": "along c (towards a neighbouring Co)", "isotope": "27Al", "quadrupole_coupling_size_MHz": 7.91, "highest_NQR_line_MHz": 2.37}, "Si": {"Vzz_1e21_V_per_m2": 5.79, "asymmetry": 0.0}}}, "ground_state": {"method": "r²SCAN", "program": "dft", "energy_above_hull_meV_per_atom": 31, "magnetic_order": "none"}, "notes_on_the_results": {"notes": ["By Löwdin's projections, Al's p orbital along the axis of Vzz holds 0.85 electrons, and the two across it 0.71 each on average. These counts move charge from anions to cations, so they compare only between sites with like neighbours, and to about 0.03 electron. In our tests an imbalance of under 0.2 electron followed the gradient poorly.", "At Co and Si, a coarser mesh of k-points may change the gradient by up to a quarter, or by 0.04 × 10²¹ V/m² where it is small."]}, "run_times": {"this_property": ["r²SCAN single point with electric field gradients (5 atoms, 6,174 k-points): 7 s on 16 vCPUs (AMD EPYC).", "r²SCAN single point with electric field gradients (5 atoms, 3,757 k-points): 14 s on 4 vCPUs (AMD EPYC).", "r²SCAN single point (5 atoms, 1,690 k-points): 10 s on 4 vCPUs (AMD EPYC).", "Together these used 3.5 vCPU-minutes."]}}